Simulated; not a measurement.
{"formula": "Ti4Ru3Al", "space_group": "Pmmm", "property": "relaxed structure and formation energy", "method": {"name": "r²SCAN", "program": "dft", "known_error": "On alloys and other crystals with few anions or none in our tests, it missed measured formation enthalpies by 0.05 eV per atom and volumes by 1.5% on average. Its competing phases and elements may have used any of our builds. Put on one zero, their energies agreed within 0.13 meV per atom in nine of ten, but about one magnetic run in fifty ended in another state."}, "notes": ["A learned potential took the relaxation's first steps, and DFT finished it. No distortion of lower symmetry was looked for, except any that an order of spins or orbitals brings, so the crystal may be unstable against one.", "The hull is built from a list of measured and predicted phases of these elements, in the same method. Most of those were relaxed by a learned potential and then loosely by DFT, which in a few left the potential's cell as it was.", "In our tests the cohesive energies of 22 transition metals missed by 0.4 eV per atom on average, and a compound carries its elements' errors in proportion.", "The states at the Fermi level are averaged over about 0.1 eV.", "A label such as Ti1 counts that element's sites, in the structure's order.", "The formation energy is relative to ω-Ti (lower in r²SCAN than its usual form), hcp Ru and fcc Al.", "Our list of phases has no other structure of this formula, so none was compared."], "structure": {"cell": {"a": 3.111, "b": 4.358, "c": 8.692}, "sites": [["Ti", "1a", 0, 0, 0], ["Ti", "1c", 0, 0, 0.5], ["Ti", "2r", 0, 0.5, 0.2408], ["Ru", "1f", 0.5, 0.5, 0], ["Ru", "2s", 0.5, 0, 0.2535], ["Al", "1h", 0.5, 0.5, 0.5]], "relaxed_in": "r²SCAN", "before_relaxation": {"source": "a calculated one from the Alexandria database", "space_group": "Pmmm", "cell": {"a": 3.115, "b": 4.381, "c": 8.745}, "sites": [["Ti", "1a", 0, 0, 0], ["Ti", "1c", 0, 0, 0.5], ["Ti", "2r", 0, 0.5, 0.2411], ["Ru", "1f", 0.5, 0.5, 0], ["Ru", "2s", 0.5, 0, 0.2537], ["Al", "1h", 0.5, 0.5, 0.5]]}}, "values": {"formation_energy_eV_per_atom": -0.699, "energy_above_hull_meV_per_atom": 41, "cohesive_energy_eV_per_atom": 5.85, "band_gap_eV": 0.0, "states_at_fermi_level_per_eV_per_atom": 0.4, "unenhanced_sommerfeld_coefficient_mJ_per_K2_per_mol_of_atoms": 0.95, "density_g_per_cm3": 7.35, "volume_Å3_per_atom": 14.73, "magnetic_order": "none", "dimensions_of_bonding": 3, "is_polar": false, "nearest_neighbours_Å": {"Ti–Ru": 2.61, "Ti–Al": 2.68}, "neighbours": {"Ti1": "8 Ru (4 at 2.68 and 4 at 2.70 Å) and 6 Ti (4 at 3.02 and 2 at 3.11 Å)", "Ti2": "4 Ru at 2.65 Å, 4 Al at 2.68 Å and 6 Ti (2 at 3.11 and 4 at 3.13 Å)", "Ti3": "6 Ru (2 at 2.61 and 4 at 2.68 Å), 2 Al at 2.74 Å and 6 Ti (2 at 3.02, 2 at 3.11 and 2 at 3.13 Å)", "Ru1": "8 Ti (4 at 2.61 and 4 at 2.68 Å) and 6 Ru (4 at 3.10 and 2 at 3.11 Å)", "Ru2": "8 Ti (2 at 2.65, 4 at 2.68 and 2 at 2.70 Å), 2 Al at 3.06 Å and 4 Ru (2 at 3.10 and 2 at 3.11 Å)", "Al": "8 Ti (4 at 2.68 and 4 at 2.74 Å), 4 Ru at 3.06 Å and 2 Al at 3.11 Å"}, "lowest_mixture_of_other_formulas": [{"formula": "TiRu", "space_group": "Pm-3m", "share_of_atoms": 0.75, "formation_energy_eV_per_atom": -0.839, "structure_is_from": "the Materials Project"}, {"formula": "TiAl", "space_group": "P4/mmm", "share_of_atoms": 0.25, "formation_energy_eV_per_atom": -0.444, "structure_is_from": "the Materials Project"}], "energy_above_that_mixture_meV_per_atom": 41}, "notes_on_the_results": {"notes": ["No lower state came from starting with parallel or opposed spins."]}, "run_times": {"relaxation_and_ground_state": ["The learned potential PET-MAD, first guess at the structure, which DFT may not use (8 atoms): 11 s on 4 vCPUs (AMD EPYC).", "r²SCAN single point, 7 runs (8 atoms): from 7 s (256 k-points, light settings) to 18 s (704 k-points) on 4 vCPUs (AMD EPYC), summing to 85 s.", "r²SCAN single point, 5 runs (16 atoms, spin-polarised, light settings): from 5 s to 14 s (both of those: 128 k-points) on 16 vCPUs (AMD EPYC), summing to 51 s.", "r²SCAN relaxation (8 atoms, 288 k-points, 5 steps): 8 s on 16 vCPUs (AMD EPYC).", "r²SCAN single point with band energies (8 atoms, 378 k-points, bands at 304 k-points): 9 s on 16 vCPUs (AMD EPYC).", "Together these used 25 vCPU-minutes."]}}